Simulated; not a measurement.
{"formula": "C14H10N8S2", "space_group": "P-1", "property": "orbital make-up of the electronic states", "method": {"name": "r²SCAN+rVV10, with Löwdin's projections of the states", "program": "our DFT code", "known_error": "In our tests on 61 crystals, our DFT code and VASP agreed within 0.05 eV on a centre and 1 point on a share nine times in ten, but another choice of orbitals often changes a share by 10 to 60% of itself, and typically moves a centre by 0.1 eV, or by 0.3 for an early metal's d and 0.7 for a metal's p."}, "notes": ["Our DFT code projects the states on free atoms' orbitals, made orthogonal by Löwdin's method, and our own script averages over energy, so counts and shares are approximate.", "A shell's centre is the mean energy of the middle 80% of its filled states, over all its element's atoms, and its marks are the means around their 10% and 90% points. Its count includes its share of the bonds, so a formally empty shell has one too.", "Energies are from the valence-band top, and states are counted down to −12 eV. A shell may have gaps between its marks, so its centre is a mean and needn't be a level. Weight in a distant band can pull a mark far out, and the centre too.", "The shares of the highest filled and the lowest empty state are means over any states that are degenerate with them. Those within 0.3 eV can differ, since a flatter band nearby can outweigh that state.", "The rest of the states lies in shells that aren't named, such as most elements' outer s, or in no orbital, as between the atoms.", "The remaining notes are on the crystal's structure and ground state.", "In a crystal of molecules, the gap in r²SCAN+rVV10 was typically 35 to 45% narrower than by G₀W₀ in our tests."], "caution": "Some of these results are doubtful; see the notes after them.", "structure": {"cell": {"a": 7.149, "b": 9.24, "c": 11.613, "alpha": 81.54, "beta": 89.99, "gamma": 73.3}, "sites": [["C", "2i", 0.0009, 0.4025, 0.3761], ["C", "2i", 0.0317, 0.4443, 0.6689], ["C", "2i", 0.119, 0.6231, 0.3323], ["C", "2i", 0.1701, 0.6306, 0.0234], ["C", "2i", 0.1864, 0.319, 0.4219], ["C", "2i", 0.1909, 0.0459, 0.4169], ["C", "2i", 0.2137, 0.7685, 0.9983], ["C", "2i", 0.2403, 0.5159, 0.9556], ["C", "2i", 0.3029, 0.5381, 0.3801], ["C", "2i", 0.3263, 0.7898, 0.9033], ["C", "2i", 0.3383, 0.3844, 0.4257], ["C", "2i", 0.353, 0.5394, 0.861], ["C", "2i", 0.3945, 0.6778, 0.8331], ["C", "2i", 0.464, 0.0357, 0.1577], ["H", "2i", 0.115, 0.6517, 0.623], ["H", "2i", 0.0826, 0.6125, 0.0973], ["H", "2i", 0.0927, 0.7425, 0.2958], ["H", "2i", 0.1747, 0.3762, 0.7051], ["H", "2i", 0.162, 0.8577, 0.0513], ["H", "2i", 0.2086, 0.4075, 0.9756], ["H", "2i", 0.4094, 0.4489, 0.8094], ["H", "2i", 0.4192, 0.5917, 0.381], ["H", "2i", 0.476, 0.6994, 0.7573], ["H", "2i", 0.4808, 0.3147, 0.462], ["N", "2i", 0.2217, 0.1612, 0.4668], ["N", "2i", 0.236, 0.0654, 0.8889], ["N", "2i", 0.2464, 0.9186, 0.4932], ["N", "2i", 0.3012, 0.102, 0.5748], ["N", "2i", 0.3126, 0.9582, 0.5895], ["N", "2i", 0.3199, 0.1711, 0.8617], ["N", "2i", 0.37, 0.9317, 0.8771], ["N", "2i", 0.4935, 0.8865, 0.1675], ["S", "2i", 0.092, 0.0561, 0.2773], ["S", "2i", 0.2474, 0.1765, 0.1765]], "relaxed_in": "r²SCAN+rVV10", "starting_structure": "a measured one from the Crystallography Open Database"}, "values": {"filled_shells": {"C 2p": {"electrons_per_atom": 2.8, "centre_eV": -4.52, "lower_mark_eV": -9.6, "upper_mark_eV": -0.6}, "H 1s": {"electrons_per_atom": 0.7, "centre_eV": -5.39, "lower_mark_eV": -9.5, "upper_mark_eV": -2.8}, "N 2p": {"electrons_per_atom": 3.2, "centre_eV": -4.65, "lower_mark_eV": -10.8, "upper_mark_eV": -1.3}, "S 3p": {"electrons_per_atom": 3.8, "centre_eV": -3.31, "lower_mark_eV": -7.2, "upper_mark_eV": -0.5}}, "shares_within_0.3_eV_of_the_valence_band_top_percent": {"C 2p": 61, "S 3p": 23, "N 2p": 13, "the rest": 2}, "shares_within_0.3_eV_of_the_conduction_band_bottom_percent": {"S 3p": 44, "N 2p": 23, "C 2p": 19, "the rest": 13}, "shares_of_the_highest_filled_state_percent": {"C 2p": 63, "S 3p": 22, "N 2p": 12, "the rest": 3}, "shares_of_the_lowest_empty_state_percent": {"S 3p": 42, "N 2p": 23, "C 2p": 22, "the rest": 13}}, "ground_state": {"method": "r²SCAN+rVV10", "program": "our DFT code", "energy_above_hull_meV_per_atom": 326, "magnetic_order": "none"}, "notes_on_the_results": {"notes": ["What a shell has below the lowest energy that is counted, as in the 2s bands of N, O and F, is left out, so its count can be short. That limit may run through a band here, so the marks and centres of N 2p may depend on it."]}, "run_times": {"this_property": ["Our DFT code, r²SCAN+rVV10 single point with density of states (68 atoms, 36 k-points, 280-point k-mesh for the density of states): 2.5 min on 16 vCPUs (AMD EPYC)."]}}